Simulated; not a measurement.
{"property": "how strain changes a hop's barrier", "host": "zircon-type ZrSiO4", "formula": "ZrSiO4", "defect": "an interstitial Ga", "symbol": "Ga_i", "method": "Plane-wave PAW DFT, in a supercell of 180 sites with one k-point away from Γ, Gaussian smearing of 0.01 eV and no symmetry, at 0 K and without vibrations, dispersion or spin–orbit coupling. The starts are the lowest form and the highest saddle of the lowest path for long-range travel that a search with elastic bands had found in r²SCAN, without strain and with an older build. r²SCAN relaxed the atoms to 0.005 eV/Å without strain, and to 0.01 at each strain of the series. The saddle, to twice those forces, came from a minimum-mode search that tested its curvature and order once but not its ends, and was mostly followed by relaxations across that mode and our own Newton steps along it. HSE06 and PBEsol each moved the atoms again, without strain. Each method has its own lattice and elastic constants, and its cutoff's middle is 570 eV in r²SCAN, 510 eV in HSE06 and 510 eV in PBEsol. Each relaxed cell was searched for lower electronic states. A strained one starts from the unstrained structure and magnetic order, so another form may come lower under strain. Dipoles come from the stress less the perfect supercell's, averaged over the defect's own symmetry. Charged formation energies have Kumagai and Oba's correction, with r²SCAN's static permittivity and its slope in the strain. Their dipoles take the band edge's own slope, in place of the program's estimated offset. A barrier is a plain difference of energies.", "known_error": "This kind missed its check against measurements. The main methods missed five measured migration volumes, all small, by 93% of their mean size on average. Only one was in a host with a gap, germanium, where r²SCAN has the right sign but over twice the size. No saddle's anisotropy was checked. A migration volume can depend on the supercell's size, mostly in oxides and Ge. In r²SCAN a larger supercell changed 13 of 77 migration volumes by over 10% and 0.5 Å³, with a median of 19% among those. Ten of them were among the 32 in oxides, and two among the five in Ge.", "definitions": "Strain and stress are positive in tension. The conventional cell's a lies along x and its b in the plane of x and y, and tensors are listed as xx, yy, zz, yz, xz and xy. The elastic dipole is minus the formation energy's slope in the strain, with the atoms' chemical potentials fixed. The relaxation volume is that energy's slope in the pressure, where 1 Å³ is 6.24 meV/GPa. It's the crystal's change of volume at a fixed number of sites. An atom's listed neighbours are only its nearest, and may leave out bonds that are over about a tenth longer. A charged defect's values depend on where its electrons go, and have the Fermi level tied to the valence band's top unless they name the conduction band. Where a strain splits either edge, dipoles and slopes take its mean. The barrier is the saddle's energy over the lowest form's, which needn't lie beside it, and leaves out the defect's formation. The migration dipole is the saddle's less the mean over the lowest form's orientations, and a positive migration volume means that pressure raises the barrier. Under biaxial strain the crystal is a film on the named plane with a free face, and under uniaxial stress a bar along the named direction with free sides, both by linear elasticity. Slopes are for the printed orientation under each equivalent plane or direction. The series takes at each sign the one that lowers the energy most, as if the defect could turn, and does so for the form and the saddle separately, so it gives the easiest copy of this hop, which needn't be enough for long-range travel. The barrier's slopes hold only while a strain splits the lowest form's orientations by less than kT.", "notes": ["This charge needn't be the stable one at a given Fermi level.", "Without strain, one such path runs only along one line, or any equivalent one, and the search found none as low that spreads further.", "At a uniaxial strain of -1% in r²SCAN, the saddle may have changed its form, as an atom moved 0.35 Å.", "At a uniaxial strain of +1% in r²SCAN, the saddle may have changed its form, as an atom moved 0.37 Å."], "host_crystal": {"space_group": "I4_1/amd", "a_b_c_Å": {"r²SCAN": [6.623, 6.623, 5.988], "HSE06": [6.616, 6.616, 5.966], "PBEsol": [6.616, 6.616, 5.976]}, "volume_per_atom_Å3": {"r²SCAN": 10.94, "HSE06": 10.88, "PBEsol": 10.9}, "bulk_modulus_GPa": {"r²SCAN": 223, "HSE06": 223, "PBEsol": 217}, "elastic_constants_in_r²SCAN_GPa": {"C11": 417, "C12": 66, "C13": 154, "C33": 480, "C44": 110, "C66": 49}, "band_gap_eV": {"r²SCAN": 5.24, "HSE06": 6.49, "PBEsol": 4.7}, "gap_under_pressure_meV_per_GPa": {"r²SCAN": 27.6, "HSE06": 27.5, "PBEsol": 25.8}}, "lowest_form": {"charge": 1, "net_spin_μB": 0, "structure_in_r²SCAN": {"point_group_within_0.1_Å": "2", "in_words": "One Ga lies between the sites, with 4 O at 2.06 to 2.08 Å and 2 Zr at 2.69 Å. The host's other largest moves are O by 0.45 Å, O by 0.45 Å, O by 0.38 Å and O by 0.36 Å.", "nearest_atoms_Å": ["Ga 0.00 0.00 0.00", "O -0.39 -1.99 0.33", "O -0.39 1.99 -0.33", "O -1.37 -0.40 -1.51", "O -1.37 0.41 1.50", "O 2.29 0.46 1.26", "O 2.29 -0.46 -1.28", "Zr 1.99 -1.65 0.73", "Zr 1.99 1.65 -0.74"]}, "Bader_charges_and_volumes_in_r²SCAN": "Ga +0.93 e and 11.4 Å³; the perfect host's O -1.52 e and 13.3 Å³; the perfect host's Si +3.32 e and 2.8 Å³; the perfect host's Zr +2.77 e and 9.6 Å³", "elastic_dipole_eV": {"r²SCAN": [22.5, 14.2, 10.6, 4.8, 0.0, 0.0], "HSE06": [23.0, 14.1, 11.2, 5.1, 0.0, 0.0], "PBEsol": [20.4, 13.4, 9.8, 4.4, 0.0, 0.0]}, "relaxation_volume_Å3": {"r²SCAN": 12.0, "HSE06": 12.3, "PBEsol": 11.4}, "relaxation_volume_with_the_Fermi_level_at_the_conduction_band_Å3": {"r²SCAN": 16.4, "HSE06": 16.7, "PBEsol": 15.5}}, "saddle": {"charge": 1, "net_spin_μB": 0, "structure_in_r²SCAN": {"point_group_within_0.1_Å": "2", "in_words": "One Ga lies between the sites, with 2 O at 1.99 Å, 2 O at 2.26 to 2.30 Å, 1 Zr at 2.52 Å and 1 Si at 2.53 Å. The host's other largest moves are O by 0.50 Å and O by 0.48 Å.", "nearest_atoms_Å": ["Ga 0.00 0.00 0.00", "O -1.68 -0.43 0.97", "O -0.43 -1.70 -0.94", "O -0.55 2.15 -0.41", "O 2.18 -0.54 0.47", "Zr 1.79 1.77 0.03", "Si -1.78 -1.79 0.03"]}, "Bader_charges_and_volumes_in_r²SCAN": "Ga +0.94 e and 11.3 Å³", "elastic_dipole_eV": {"r²SCAN": [21.3, 21.3, 11.4, -1.1, 1.1, -3.8], "HSE06": [21.8, 21.8, 12.1, -1.0, 1.0, -4.2], "PBEsol": [19.1, 19.1, 10.4, -1.2, 1.2, -2.6]}, "relaxation_volume_Å3": {"r²SCAN": 13.8, "HSE06": 14.2, "PBEsol": 12.7}, "relaxation_volume_with_the_Fermi_level_at_the_conduction_band_Å3": {"r²SCAN": 18.2, "HSE06": 18.7, "PBEsol": 16.9}}, "hop": {"largest_moves_between_its_ends": "Ga by (0.2, -0.2, 1.5) Å", "barrier_eV": {"r²SCAN": 0.13, "HSE06": 0.12, "PBEsol": 0.08}, "migration_dipole_eV": {"r²SCAN": [3.0, 3.0, 0.8, -1.1, 1.1, -3.8], "HSE06": [3.2, 3.2, 0.9, -1.0, 1.0, -4.2], "PBEsol": [2.2, 2.2, 0.6, -1.2, 1.2, -2.6]}, "migration_volume_Å3": {"r²SCAN": 1.8, "HSE06": 2.0, "PBEsol": 1.4}, "slopes_of_the_barrier": {"meV_per_%_of_biaxial_strain": {"(0 0 1)": {"r²SCAN": -54, "HSE06": -59, "PBEsol": -40}}, "meV_per_%_of_strain_under_uniaxial_stress": {"[1 0 0], [0 1 0]": {"r²SCAN": -26, "HSE06": -28, "PBEsol": -19}}}, "classical_rates_with_an_assumed_prefactor_of_1e13_per_s": {"at_400_°C": "A method's barrier is under 3 kT, so such a rate doesn't apply."}}, "agreement_of_the_methods": "Each of the defect's volumes and slopes has 3 methods. Of the 7 that aren't close to zero, they agree on every sign, and their range is a median 11% of the largest size.", "series_in_r²SCAN": {"hydrostatic_pressure": {"volume_change_%": [-1.5, 0.0, 1.5], "pressure_GPa": [3.48, 0.0, -3.21], "lowest_form": {"mean_distance_from_Ga_to_its_4_nearest_O_Å": [2.058, 2.068, 2.077]}, "saddle": {"mean_distance_from_Ga_to_its_2_nearest_O_Å": [1.978, 1.987, 1.996]}, "barrier_eV": [0.171, 0.134, 0.095]}, "biaxial_strain_on_(0 0 1)": {"strain_%": [-2.0, -1.0, 0.0, 1.0, 2.0], "stress_GPa": [-8.51, -4.05, 0.0, 3.64, 6.89], "volume_change_per_unit_strain": 1.36, "lowest_form": {"mean_distance_from_Ga_to_its_4_nearest_O_Å": [2.038, 2.052, 2.068, 2.085, 2.105]}, "saddle": {"mean_distance_from_Ga_to_its_2_nearest_O_Å": [1.961, 1.974, 1.987, 2.001, 2.018]}, "barrier_eV": [0.245, 0.189, 0.134, 0.081, 0.033]}, "uniaxial_stress_along_[1 0 0]_unless_another_is_named": {"strain_%": [-1.0, 0.0, 1.0], "stress_GPa": [-3.81, 0.0, 3.53], "volume_change_per_unit_strain": 0.65, "lowest_form": {"direction": ["[0 1 0]", null, "[1 0 0]"], "mean_distance_from_Ga_to_its_4_nearest_O_Å": [2.061, 2.068, 2.078]}, "saddle": {"mean_distance_from_Ga_to_its_2_nearest_O_Å": [2.0, 1.987, 2.008]}, "barrier_eV": [0.209, 0.134, 0.174]}}, "run_times": ["r²SCAN relaxation and search for lower states of the perfect supercell, in the DFT code (180 atoms): 416 s on 8 vCPUs (AMD EPYC).", "r²SCAN relaxation and search for lower states, in the DFT code (181 atoms): 647 s on 8 vCPUs (AMD EPYC 9755).", "r²SCAN relaxations and searches for lower states under strain of the perfect supercell, in the DFT code, 4 runs (180 atoms): 612 to 976 s each on 8 vCPUs (AMD EPYC).", "r²SCAN relaxations and searches for lower states under strain, in the DFT code (181 atoms): 5,219 s on 8 vCPUs (AMD EPYC 9755).", "r²SCAN saddle search and search for lower states, in the DFT code (181 atoms): 1,838 s on 8 vCPUs (AMD EPYC 9755).", "r²SCAN saddle searches and searches for lower states under strain, in the DFT code (181 atoms): 5,184 s on 8 vCPUs (AMD EPYC 9755).", "HSE06 relaxation and search for lower states of the perfect supercell, in the DFT code (180 atoms): 40 s on one H100.", "HSE06 relaxation and search for lower states, in the DFT code (181 atoms): 40 s on one H100.", "HSE06 saddle search and search for lower states, in the DFT code (181 atoms): 47 s on one H100.", "PBEsol relaxation and search for lower states of the perfect supercell, in the DFT code (180 atoms): 130 s on 8 vCPUs (AMD EPYC).", "PBEsol relaxation and search for lower states, in the DFT code (181 atoms): 221 s on 8 vCPUs (AMD EPYC 9755).", "PBEsol saddle search and search for lower states, in the DFT code (181 atoms): 149 s on 8 vCPUs (AMD EPYC 9755)."]}